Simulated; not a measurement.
{"formula": "Au4InSn2Bi", "space_group": "I4/mmm", "property": "orbital make-up of the electronic states", "method": {"name": "r²SCAN, with Löwdin's projections of the states", "program": "our DFT code", "known_error": "In our tests on 61 crystals, our DFT code and VASP agreed within 0.05 eV on a centre and 1 point on a share nine times in ten, but another choice of orbitals often changes a share by 10 to 60% of itself, and typically moves a centre by 0.1 eV, or by 0.3 for an early metal's d and 0.7 for a metal's p."}, "notes": ["Our DFT code projects the states on free atoms' orbitals, made orthogonal by Löwdin's method, and our own script averages over energy, so counts and shares are approximate.", "A shell's centre is the mean energy of the middle 80% of its filled states, over all its element's atoms, and its marks are the means around their 10% and 90% points. Its count includes its share of the bonds, so a formally empty shell has one too.", "Energies are from the Fermi level, and states are counted down to −12 eV, or −17 for In 5s, In 5p, Sn 5s, Sn 5p, Bi 6s and Bi 6p. A shell may have gaps between its marks, so its centre is a mean and needn't be a level. Weight in a distant band can pull a mark far out, and the centre too.", "Densities of states are of both spins, and are converged to about 5%, except beside narrow peaks and in dips. Those at the Fermi level are averaged over about 0.1 eV, so beside a steep edge they take in its tail.", "The rest of the states lies in shells that aren't named, such as most elements' outer s, or in no orbital, as between the atoms. Most metals' empty p shells aren't projected on, so their neighbours' counts and shares take in part of that weight.", "These states are calculated without spin–orbit coupling, which would split Au 5d, Bi 6p, In 5p and Sn 5p."], "values": {"filled_shells": {"Au 5d": {"electrons_per_atom": 9.6, "centre_eV": -4.78, "lower_mark_eV": -5.7, "upper_mark_eV": -3.7}, "In 5s": {"electrons_per_atom": 1.5, "centre_eV": -5.16, "lower_mark_eV": -7.7, "upper_mark_eV": -0.9}, "In 5p": {"electrons_per_atom": 1.9, "centre_eV": -3.73, "lower_mark_eV": -7.7, "upper_mark_eV": -0.5}, "Sn 5s": {"electrons_per_atom": 1.7, "centre_eV": -6.97, "lower_mark_eV": -9.2, "upper_mark_eV": -1.7}, "Sn 5p": {"electrons_per_atom": 2.5, "centre_eV": -3.35, "lower_mark_eV": -6.4, "upper_mark_eV": -0.4}, "Bi 6s": {"electrons_per_atom": 1.9, "centre_eV": -11.02, "lower_mark_eV": -12.0, "upper_mark_eV": -3.9}, "Bi 6p": {"electrons_per_atom": 3.2, "centre_eV": -3.3, "lower_mark_eV": -6.4, "upper_mark_eV": -0.5}}, "states_at_the_fermi_level_per_eV_per_atom": 0.38, "mean_states_per_eV_per_atom_in_ranges_from_the_fermi_level": {"−1.5 to 0 eV": 0.39, "−0.3 to 0 eV": 0.4, "0 to 0.3 eV": 0.43, "0 to 1.5 eV": 0.42}, "shares_at_the_fermi_level_percent": {"Sn 5p": 39, "Bi 6p": 18, "In 5p": 12, "Au 5d": 10, "In 5s": 5, "Sn 5s": 3, "Bi 6s": 1, "the rest": 12}, "states_at_the_fermi_level_per_eV_per_atom_of_its_element": {"Au 5d": 0.079, "In 5s": 0.14, "In 5p": 0.37, "Sn 5s": 0.046, "Sn 5p": 0.6, "Bi 6s": 0.027, "Bi 6p": 0.55}}, "structure": {"cell": {"a": 5.753, "c": 11.435}, "sites": [["Au", "4c", 0, 0.5, 0], ["Au", "4e", 0, 0, 0.2413], ["In", "2a", 0, 0, 0], ["Sn", "4d", 0, 0.5, 0.25], ["Bi", "2b", 0, 0, 0.5]], "relaxed_in": "r²SCAN", "starting_structure": "a calculated one from the Alexandria database"}, "ground_state": {"method": "r²SCAN", "program": "our DFT code", "energy_above_hull_meV_per_atom": 58, "magnetic_order": "none"}, "notes_on_the_results": {"notes": ["Within 1.5 eV of the Fermi level the density of states, per eV and atom and averaged over about 0.1 eV, is highest (0.47) at −0.55 eV. Within 1.5 eV of the Fermi level it is lowest (0.28) at −1.15 eV."]}, "run_times": {"this_property": ["Our DFT code, r²SCAN single point with density of states (8 atoms, 7×7×7 k-mesh, 13×13×13 k-mesh for the density of states): 18 s on 16 vCPUs (AMD EPYC)."]}}